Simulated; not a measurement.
{"formula": "CaMgSe2", "space_group": "R-3m", "property": "point defect", "of": {"defect": "F on Se's site"}, "method": {"name": "r²SCAN supercell at one k-point, searched from several starting structures in PBEsol, corrected for its size, and set against HSE06's band edges", "program": "VASP 6.6.1, with our DFT code for the band edges and the permittivity, and pydefect 0.10.1 for the correction"}, "notes": ["Charges from +1 to −1 were calculated, in a supercell of 48 atoms whose images lie 10.7 Å apart. There, at one mean-value k-point, away from Γ, VASP relaxed twelve defect structures with PBEsol, and then, with r²SCAN, the best at each charge that the defect held. A relaxation stops, often at its first step in the second functional, once it is predicted to gain under 4 meV more in the first or 8 meV in the second, and that gain is counted. One that runs out of steps may have up to 50 meV left. The size correction (after Kumagai and Oba) uses a static permittivity of 13.6 to 13.7 by axis.", "The remaining notes are on the crystal's structure and ground state.", "The gap in r²SCAN is typically 20 to 30% too narrow, by our tests."], "caution": "Some of these results are doubtful; see the notes after them.", "structure": {"cell": {"a": 4.034, "c": 19.771}, "sites": [["Ca", "3a", 0, 0, 0], ["Mg", "3b", 0, 0, 0.5], ["Se", "6c", 0, 0, 0.2433]], "relaxed_in": "r²SCAN", "starting_structure": "a calculated one from the Alexandria database"}, "values": {"host_band_gap_eV": 3.37, "stable_charges": [1, 0, -1], "transition_levels": [{"charges": "+1/0", "above_valence_band_eV": 3.09, "below_conduction_band_eV": 0.28}, {"charges": "0/-1", "above_valence_band_eV": 3.12, "below_conduction_band_eV": 0.25}], "formation_energy_with_fermi_level_at_valence_band_top_eV": {"+1": -1.09, "0": 2.0, "-1": 5.12}, "formation_energy_with_fermi_level_in_mid_gap_eV": 0.59, "growth_for_these_energies": {"favours_the_defect": "most", "chemical_potentials_from_elements_at_0_K_eV": {"F": -5.75, "Se": -2.95}, "in_equilibrium_with": ["the phases into which the crystal would decompose, in its place", "elemental Mg", "solid MgSe from the Materials Project", "solid MgF₂ from the Materials Project"]}, "unpaired_electrons": {"+1": 0, "0": 1, "-1": 0}, "capture_of_a_carrier": {"charge_before": 0, "captures": "hole", "zero_phonon_line_eV": 3.09, "relaxation_energy_eV": 0.86, "mean_phonon_energy_meV": 28, "huang_rhys_factor": 30.6, "classical_barrier_to_nonradiative_capture_eV": 1.43, "emission_peak_if_radiative_eV": 2.22, "emission_width_at_300_K_eV": 0.52}}, "ground_state": {"method": "r²SCAN", "program": "our DFT code", "energy_above_hull_meV_per_atom": 27, "magnetic_order": "none"}, "notes_on_the_results": {"notes": ["Aligned by the mean electrostatic potential, HSE06's valence-band top lies 0.31 eV below r²SCAN's, and its conduction-band bottom 0.15 eV above r²SCAN's, whose gap is 2.90 eV with the supercell's settings. Unless it is said below, a deep level stays put while those edges move, so its depth changes by that edge's shift.", "At a charge of +1, it has 3 Ca at 2.32 Å, where Se had 3 Mg at 2.78 Å and 3 Ca at 2.93 Å (of which 3 Mg are now 3.75 Å away), and lies 1.0 Å off the site. At a charge of 0, with one unpaired electron, it has 3 Ca at 2.26 Å, where Se had 3 Mg at 2.78 Å and 3 Ca at 2.93 Å (of which 3 Mg are now 3.74 Å away), and lies 1.3 Å off the site. At a charge of −1, it has 3 Ca at 2.23 Å, where Se had 3 Mg at 2.78 Å and 3 Ca at 2.93 Å (of which 3 Mg are now 3.52 to 3.62 Å away), and lies 1.5 Å off the site.", "These energies put the crystal 27 meV per atom above its competing phases of other formulas, which is within the functional's error, so it is taken as level with them, which narrows the chemical potentials' range or fixes them.", "At a charge of 0 the defect can capture a hole from the valence-band top, which frees 3.09 eV. The atoms then move, by 3.4 amu^½ Å in mass-weighted distance, and give 0.86 eV to phonons, so the emission peaks at 2.22 eV. Of that relaxation, 0.24 eV is the correction for the cell's size, mostly for the ions' polarisation beyond it. The motion and its forces are only those within the cell. By the forces that set off that motion, the phonons' mean energy is 28 meV, and so the Huang–Rhys factor is 31. That makes the band 0.37 eV wide at half its height in the cold, and 0.52 eV at 300 K. The two states' parabolas cross 1.4 eV up, which is the classical barrier to capture without light. Any error in HSE06's gap passes into these energies. Stiff modes rule the phonons' mean energy, so the Huang–Rhys factor is a lower bound. In our tests in GaN, this method's emission peaks were 0.15 to 0.9 eV too low.", "F₂ is taken as no richer than at 1000 K and 1 bar, and all else is at 0 K. With the Fermi level less than 1.09 eV above the valence-band top its energy is below zero, so it would form until it had pushed the Fermi level back.", "The charge 0 is stable by only 0.01 eV, which is within this method's error, so it may not be stable at all. Only the nearest neighbours are listed, so longer bonds may be left out. HSE06 often makes so wide a gap too narrow, by a few tenths of an eV or, in the widest, by over 2 eV, so levels may lie further from one edge or both than is given, and one just inside the true gap may be missed. The edges' error also passes into the formation energies of charged states, and of those with a shallow or localised carrier."], "on_the_method": {"known_error": "Twenty donors' levels were 0.15 eV from measured ones on average, but the seven deeper than 0.1 eV were 0.4 off and the worst 1.4; formation energies were 0.5 eV off for Schottky and Frenkel pairs, nearly all in halides, and a like calculation of neutral oxygen vacancies was 0.8 eV off."}}, "run_times": {"this_property": ["Our DFT code, r²SCAN single point (4 atoms, 108 k-points): 3 s on 4 vCPUs (Intel Xeon).", "Our DFT code, HSE06 single point (4 atoms, 108 k-points): 6 s on 16 vCPUs (Intel Xeon).", "Our DFT code, r²SCAN single point with band energies (4 atoms, 196 k-points, bands at 4 k-points): 4 s on 4 vCPUs (Intel Xeon).", "Our DFT code, r²SCAN DFPT Γ-point phonons, permittivity and Born charges with their ground state (4 atoms, 108 k-points, further k-points of its own for the field's response): 26 s on 4 vCPUs (AMD EPYC).", "pydefect, finite-size charge corrections, 13 runs: 2 to 4 s each on 4 vCPUs (AMD EPYC), summing to 32 s.", "Its runs, timed or not, include those on the perfect crystal, and any on an element, but not those behind its hull of competing phases."]}}